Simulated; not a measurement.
{"formula": "TaC2H6TeCl5", "space_group": "Cmc2_1", "property": "effective masses", "method": {"name": "r²SCAN+rVV10 without spin–orbit coupling or phonons, as the bare bands' conductivity masses, averaged over each edge's carriers at 300 K", "program": "The DFT code and BoltzTraP2 26.3.1", "known_error": "We have no test on crystals of molecules or on bands as narrow as its electrons', whose masses depend strongly on the functional, and whose real carriers often hop as small polarons."}, "notes": ["A carrier's mass is the harmonic mean over directions.", "The distance to the next band is the least at one k-point, among the states within 0.1 eV of the edge.", "Spin–orbit coupling on its heavy atoms can change the masses markedly.", "Values are capped at 50 mₑ. A heavier mass is only rough, and the interpolation's noise can make it far too light.", "The remaining notes are on the crystal's structure and ground state.", "In a crystal of molecules, the gap in r²SCAN+rVV10 was typically 35 to 45% narrower than by G₀W₀ in our tests.", "With spin–orbit coupling a gap in r²SCAN+rVV10 is usually too narrow, so it needn't be nearer the real one than the gap without."], "values": {"electron_mass_mₑ": 8.9, "electron_masses_by_direction_mₑ": {"along c": 3.5, "along a": 24, "along b": "over 50"}, "electron_density_of_states_mass_mₑ": 13, "effective_density_of_conduction_states_at_300_K_per_cm3": 1.2e+21, "conduction_bottom_at": "Γ", "distance_to_the_next_conduction_band_eV": 0.0, "hole_mass_mₑ": 1.9, "hole_masses_by_direction_mₑ": {"along b": 0.96, "along a": 2.0, "along c": "over 50"}, "hole_density_of_states_mass_mₑ": 3.7, "effective_density_of_valence_states_at_300_K_per_cm3": 1.8e+20, "valence_top_at": "Γ", "distance_to_the_next_valence_band_eV": 0.0}, "structure": {"cell": {"a": 8.055, "b": 11.981, "c": 10.759}, "sites": [["Ta", "4a", 0, 0.2101, 0], ["C", "8b", 0.1923, 0.4536, 0.205], ["H", "8b", 0.1654, 0.3877, 0.2717], ["H", "8b", 0.1921, 0.4643, 0.7481], ["H", "8b", 0.1904, 0.0619, 0.6582], ["Te", "4a", 0, 0.4516, 0.0686], ["Cl", "4a", 0, 0.0221, 0.9511], ["Cl", "4a", 0, 0.1815, 0.2142], ["Cl", "4a", 0, 0.2731, 0.7941], ["Cl", "8b", 0.2137, 0.2643, 0.5033]], "relaxed_in": "r²SCAN+rVV10", "starting_structure": "a measured one from the Crystallography Open Database"}, "ground_state": {"method": "r²SCAN+rVV10", "program": "dft", "energy_above_hull_meV_per_atom": 48, "magnetic_order": "none"}, "notes_on_the_results": {"notes": ["Electrons, whose edge lies at Γ: 3.52 mₑ along c, 23.7 along a and 88 along b, with a harmonic mean of 8.89. Their density-of-states mass, with all bands and valleys, is 12.9 mₑ. At the edge's own wavevector, the next band lies 0.05 eV higher. Among the states within 0.1 eV of the edge, that vertical distance falls to zero.", "Holes, whose edge lies at Γ: 0.96 mₑ along b, 2.05 along a and 71 along c, with a harmonic mean of 1.95. Their density-of-states mass, with all bands and valleys, is 3.73 mₑ. At the edge's own wavevector, the next band lies 0.02 eV lower. Among the states within 0.1 eV of the edge, that vertical distance falls to zero."]}, "run_times": {"this_property": ["r²SCAN+rVV10 single point with band energies, 6 runs (30 atoms, 24 k-points): from 7 s (bands at 24 k-points) to 66 s (bands at 148 k-points) on 16 vCPUs, summing to 4.2 min.", "r²SCAN+rVV10 single point with band energies (30 atoms, 24 k-points, bands at 1 k-point): 17 s on 4 vCPUs (AMD EPYC).", "BoltzTraP2, band interpolation and Boltzmann transport (30 atoms, 8 bands, 418 irreducible k-points): 7 s on 4 vCPUs (Intel Xeon).", "Together these used 69 vCPU-minutes."]}}